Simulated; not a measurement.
{"formula": "Cu3ZnV4O14", "space_group": "P1", "property": "relaxed structure and formation energy", "method": {"name": "r²SCAN", "program": "dft", "known_error": "On oxides and halides in our tests, it missed measured formation enthalpies by 0.07 eV per atom and volumes by 1% on average. Its competing phases and elements may have used any of our builds. Put on one zero, their energies agreed within 0.13 meV per atom in nine of ten, but about one magnetic run in fifty ended in another state."}, "notes": ["A learned potential took the relaxation's first steps, and DFT finished it. No distortion of lower symmetry was looked for, except any that an order of spins or orbitals brings, so the crystal may be unstable against one.", "The hull is built from a list of measured and predicted phases of these elements, in the same method. Most of those were relaxed by a learned potential and then loosely by DFT, which in a few left the potential's cell as it was.", "In our tests the cohesive energies of 22 transition metals missed by 0.4 eV per atom on average, and a compound carries its elements' errors in proportion.", "A label such as Cu1 counts that element's sites, in the structure's order.", "The formation energy is relative to fcc Cu, hcp Zn, bcc V and O₂ molecules.", "Our list of phases has no other structure of this formula, so none was compared.", "The relaxed crystal is itself among the listed phases, one from the Materials Project.", "r²SCAN can choose the wrong magnetic order, or give one to a crystal that really has none."], "caution": "Some of these results are doubtful; see the notes after them.", "structure": {"cell": {"a": 5.511, "b": 5.603, "c": 10.087, "alpha": 104.18, "beta": 103.38, "gamma": 92.55}, "sites": [["Cu", "1a", 0, 0, 0], ["Cu", "1a", 0.1487, 0.8522, 0.5009], ["Cu", "1a", 0.6214, 0.6076, 0.5279], ["Zn", "1a", 0.795, 0.4962, 0.0358], ["V", "1a", 0.3793, 0.7721, 0.2233], ["V", "1a", 0.3787, 0.6768, 0.7993], ["V", "1a", 0.8429, 0.2285, 0.3019], ["V", "1a", 0.9357, 0.2281, 0.7267], ["O", "1a", 0.0385, 0.0662, 0.3859], ["O", "1a", 0.0843, 0.7648, 0.1161], ["O", "1a", 0.1955, 0.8621, 0.8744], ["O", "1a", 0.2491, 0.3646, 0.767], ["O", "1a", 0.3741, 0.7145, 0.3845], ["O", "1a", 0.3884, 0.7367, 0.6378], ["O", "1a", 0.5353, 0.0687, 0.254], ["O", "1a", 0.5318, 0.5636, 0.1396], ["O", "1a", 0.6643, 0.716, 0.9104], ["O", "1a", 0.7468, 0.4028, 0.6487], ["O", "1a", 0.845, 0.5134, 0.4091], ["O", "1a", 0.8616, 0.2187, 0.8849], ["O", "1a", 0.9288, 0.2513, 0.1506], ["O", "1a", 0.9143, 0.9434, 0.6144]], "relaxed_in": "r²SCAN", "before_relaxation": {"source": "a calculated one from the Materials Project", "space_group": "P1", "cell": {"a": 5.617, "b": 5.675, "c": 10.197, "alpha": 104.05, "beta": 103.29, "gamma": 92.57}, "sites": [["Cu", "1a", 0, 0, 0], ["Cu", "1a", 0.1471, 0.8575, 0.501], ["Cu", "1a", 0.6201, 0.6139, 0.5281], ["Zn", "1a", 0.7911, 0.4944, 0.0348], ["V", "1a", 0.3749, 0.781, 0.2261], ["V", "1a", 0.381, 0.6922, 0.8001], ["V", "1a", 0.8375, 0.2342, 0.3042], ["V", "1a", 0.9282, 0.2326, 0.7244], ["O", "1a", 0.0378, 0.0704, 0.3864], ["O", "1a", 0.0809, 0.7644, 0.1143], ["O", "1a", 0.2174, 0.8915, 0.885], ["O", "1a", 0.2321, 0.3872, 0.7651], ["O", "1a", 0.3667, 0.7156, 0.3857], ["O", "1a", 0.3955, 0.7561, 0.6395], ["O", "1a", 0.5304, 0.0805, 0.2631], ["O", "1a", 0.5355, 0.5777, 0.144], ["O", "1a", 0.6684, 0.7095, 0.9068], ["O", "1a", 0.727, 0.3973, 0.6429], ["O", "1a", 0.8432, 0.5231, 0.4107], ["O", "1a", 0.8567, 0.2132, 0.8827], ["O", "1a", 0.9125, 0.2451, 0.1471], ["O", "1a", 0.9211, 0.9459, 0.6155]]}}, "values": {"formation_energy_eV_per_atom": -1.975, "energy_above_hull_meV_per_atom": 2, "cohesive_energy_eV_per_atom": 5.23, "band_gap_eV": 1.31, "gap_is_direct": false, "least_direct_gap_eV": 1.41, "density_g_per_cm3": 3.89, "volume_Å3_per_atom": 13.28, "magnetic_order": "ferrimagnetic", "kind_of_order_is_decided_in_this_method": true, "net_moment_μB_per_formula_unit": 1.0, "dimensions_of_bonding": 3, "is_polar": true, "nearest_neighbours_Å": {"V–O": 1.65, "Cu–O": 1.89, "Zn–O": 1.98}, "neighbours": {"Cu1, Cu2 and Cu3": "5 O (4 at 1.89 to 1.97 and 1 at 2.24 to 2.32 Å)", "Zn": "5 O at 1.98 to 2.06 Å [distorted ZnO₅ trigonal bipyramid]", "V1, V2, V3 and V4": "4 O at 1.65 to 1.78 Å [VO₄ tetrahedron]", "O1, O3 and O10": "1 V at 1.65 to 1.66 Å and 1 Cu at 1.89 to 1.91 Å (V–O–Cu 158 to 161°)", "O2, O12 and O13": "1 V at 1.72 to 1.75 Å, 1 Cu at 1.93 to 1.97 Å and 1 Zn at 2.00 to 2.06 Å", "O4 and O7": "2 V at 1.76 to 1.78 Å (132 to 141° apart)", "O5 and O6": "1 V at 1.74 to 1.75 Å and 2 Cu at 1.93 to 1.97 Å", "O8": "1 V at 1.65 Å and 1 Zn at 1.98 Å (V–O–Zn 147°)", "O9": "1 V at 1.68 Å, 1 Zn at 2.01 Å and 1 Cu at 2.24 Å", "O11 and O14": "1 V at 1.69 to 1.70 Å and 2 Cu (1 at 1.91 to 1.92 and 1 at 2.28 to 2.32 Å)"}, "shortest_distances_of_other_pairs_Å": {"Cu–Cu": 2.99, "Cu–Zn": 3.02, "Cu–V": 3.18, "V–V": 3.25, "Zn–V": 3.29}, "lowest_mixture_of_other_formulas": [{"formula": "Cu2V2O7", "space_group": "C2/c", "share_of_atoms": 0.75, "formation_energy_eV_per_atom": -1.888, "structure_is_from": "the Materials Project"}, {"formula": "Zn2V2O7", "space_group": "C2/c", "share_of_atoms": 0.25, "formation_energy_eV_per_atom": -2.244, "structure_is_from": "the Materials Project"}], "energy_above_that_mixture_meV_per_atom": 2}, "notes_on_the_results": {"notes": ["Through its 5 O, Cu1 shares edges with 2 Zn, and corners with 5 V. Through their 5 O, Cu2 and Cu3 each share edges with 2 Cu, and corners with 5 V. Through its 5 O, Zn shares edges with 2 Cu, and corners with 5 V. Through its 4 O, V1 shares corners with 3 Cu, 2 Zn and 1 V (V–O–V 141°). Through their 4 O, V2 to V4 each share corners with 4 Cu, 1 Zn and 1 V (V–O–V 132 to 141°).", "The band gap runs from the top of the valence bands at the zone-boundary point k = (0.5, 0, 0) in the majority spin to the bottom of the conduction bands at a point near k = (0.12, 0.13, −0.5) in the other. The least direct gap within one spin lies at a point near k = (0.1, 0.09, −0.51). Here k is in the reciprocal axes of the conventional cell.", "Without a U, the gap in r²SCAN of a compound with moments on an open d shell can be several times too narrow."]}, "run_times": {"relaxation_and_ground_state": ["The learned potential PET-OMat, first guess at the structure, which DFT may not use (22 atoms): 11 s on 4 vCPUs (Intel Xeon).", "r²SCAN single point, 40 runs (spin-polarised): from 13 s (22 atoms, 36 k-points, light settings) to 91 s (44 atoms, 96 k-points) on 16 vCPUs, summing to 20 min.", "r²SCAN single point, 2 runs (22 atoms): 24 s (36 k-points, light settings) and 4.6 min (192 k-points, spin-polarised) on 4 vCPUs.", "r²SCAN single point (22 atoms, 168 k-points, spin-polarised): 5 s on one H100 GPU.", "r²SCAN relaxation, 2 runs (spin-polarised): 5 s (44 atoms, 16 k-points, 5 steps) and 5 s (22 atoms, 36 k-points, 7 steps) on one H100 GPU.", "r²SCAN relaxation, 2 runs (spin-polarised, 5 steps): 38 s (22 atoms, 36 k-points) and 61 s (44 atoms, 18 k-points) on 16 vCPUs (AMD EPYC).", "r²SCAN single point with band energies, 3 runs (22 atoms, 192 k-points, spin-polarised): from 84 s (bands at 45 k-points) to 2.2 min (bands at 161 k-points) on 16 vCPUs (AMD EPYC), summing to 5.4 min.", "Together these used 7.7 vCPU-hours and 15 s of an H100."]}}